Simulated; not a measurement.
{"formula": "VFeAu", "space_group": "I4mm", "property": "magnetic ground state among collinear orders", "method": {"name": "r²SCAN", "program": "dft", "known_error": "On metals of V to Ni other than oxides and halides in our tests, it told rightly whether a magnet has a net moment or is an antiferromagnet in 82 of 96, made strong magnets' net moments 14% too large on average, and gave moments to 13 of 22 that have no magnetic order. Its competing phases and elements may have used any of our builds. Put on one zero, their energies agreed within 0.13 meV per atom in nine of ten, but about one magnetic run in fifty ended in another state."}, "notes": ["The moments are spins alone, and a site's is that within a sphere whose radius is about 0.4 of its atom's shortest bond.", "The values with spin–orbit coupling rest on a further run, with no atom moved and the spins started along c. All the others leave it out.", "Moments that are too large can reverse the polarisation's sign, as they do in iron.", "r²SCAN puts the magnetic metals Cr, Fe and Co too low in energy beside many of their compounds, so one that has been made can seem unstable, most of all where that element is among its competing phases.", "In our tests r²SCAN made most magnetic metals' net moments too large, a few by over half. A weak moment can be several times too large, and even a large one may not be real.", "r²SCAN's large moments on V made several metals' volumes over 5% too large in our tests."], "caution": "Some of these results are doubtful; see the notes after them.", "structure": {"cell": {"a": 3.165, "c": 8.741}, "sites": [["V", "2a", 0, 0, 0], ["Fe", "2a", 0, 0, 0.3633], ["Au", "2a", 0, 0, 0.6836]], "relaxed_in": "r²SCAN", "starting_structure": "a calculated one from the Alexandria database"}, "values": {"magnetic_order": "ferrimagnetic", "kind_of_order_is_decided_in_this_method": true, "net_moment_μB_per_formula_unit": 0.71, "magnetisation_T": 0.19, "site_moments_μB": {"V": -1.78, "Fe": 2.89}, "spin_polarisation_at_fermi_level_percent": -43, "with_spin_orbit": {"sizes_of_spin_moments_μB": {"V": 1.76, "Fe": 2.89}, "net_spin_moment_μB_per_formula_unit": 0.74}, "without_it_on_the_same_k_points": {"sizes_of_spin_moments_μB": {"V": 1.77, "Fe": 2.89}, "net_spin_moment_μB_per_formula_unit": 0.72}, "list_of_orders": [{"order": "the ground state's order (spins opposed in all of the Fe–V pairs at 2.54 Å and all at 3.18 Å)", "energy_meV_per_magnetic_atom": 0}, {"order": "spins opposed in all of the Fe–V pairs at 2.54 Å and none at 3.18 Å", "energy_meV_per_magnetic_atom": 52}, {"order": "spins opposed in half of the Fe–V pairs at 2.54 Å and none at 3.18 Å (0.7 μB on V)", "energy_meV_per_magnetic_atom": 223}, {"order": "spins opposed in half of the Fe–V pairs at 2.54 Å and all at 3.18 Å (1.3 μB on V)", "energy_meV_per_magnetic_atom": 245}]}, "ground_state": {"method": "r²SCAN", "program": "dft", "energy_above_hull_meV_per_atom": 88}, "notes_on_the_results": {"notes": ["By their coarse meshes of k-points, the list's energies can be several meV off.", "The polarisation is averaged over about 0.1 eV, and is negative since it favours the minority spin.", "Spins are opposed in all of the Fe–V pairs at 2.54 Å and in none of the Fe–Fe pairs at 3.16 Å.", "This is the lowest state found from 11 collinear starts. The list's distances and energies, per V or Fe atom, are from rougher runs with fewer k-points, on the structure relaxed from parallel spins. Some spins of a parallel start turned over by themselves, so there is no relaxed parallel state to compare with. The list leaves out the state without moments, which lies at +559."]}}